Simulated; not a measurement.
{"formula": "Fe2Ga", "space_group": "P-62m", "property": "Bader charges", "method": {"name": "r²SCAN, with Bader's analysis of the density", "program": "our DFT code", "known_error": "In our tests on over 100 crystals, our DFT code's and VASP's mean charges of an element differed by 0.01 e in the median, and by about 0.3 e at most, in perchlorates, where our DFT code's match a calculation with all the electrons."}, "notes": ["Sites are numbered by element in the order of the structure's list, and are given only where an element's atoms differ by 0.05 e or more.", "A Bader charge is not an oxidation state: in a salt it's usually smaller, and in an alloy it also counts how the atoms share the space.", "Our own script averages the atoms' charges, and gives any maximum of the density on a bond between two like atoms of a non-metal or metalloid to those atoms.", "Electrons between the atoms, as in an electride, count as an atom's unless the density has a maximum there.", "The remaining notes are on the crystal's structure and ground state.", "r²SCAN puts the magnetic metals Cr, Fe and Co too low in energy beside many of their compounds, so one that has been made can seem unstable, most of all where that element is among its competing phases.", "r²SCAN can give a metal moments that are too large, or that the real one lacks, and can choose the wrong order."], "values": {"mean_charges_e": {"Fe": 0.07, "Ga": -0.15}, "charges_of_unlike_sites_e": {"Fe1": 0.1, "Fe2": 0.05}, "mean_basin_volumes_Å3": {"Fe": 12.2, "Ga": 13.4}}, "structure": {"cell": {"a": 7.151, "c": 2.553}, "sites": [["Fe", "3f", 0.358, 0, 0], ["Fe", "3g", 0.6933, 0, 0.5], ["Ga", "1a", 0, 0, 0], ["Ga", "2d", "1/3", "2/3", 0.5]], "relaxed_in": "r²SCAN", "starting_structure": "a calculated one from the Alexandria database"}, "ground_state": {"method": "r²SCAN", "program": "our DFT code", "energy_above_hull_meV_per_atom": 69, "magnetic_order": "ferromagnetic"}, "notes_on_the_results": {"notes": ["The remaining notes are on the crystal's structure and ground state.", "Another structure of this formula, one from Alexandria in space group Pnma, lies 43 meV per atom below the crystal."]}, "run_times": {"this_property": ["Our DFT code, r²SCAN single point with Bader charges (9 atoms, 931 k-points, spin-polarised): 2.2 min on 4 vCPUs (AMD EPYC)."]}}